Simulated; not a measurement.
{"formula": "Cs2Cu3HfF12", "space_group": "R-3m", "property": "refractive index and optical absorption", "method": {"name": "r²SCAN by independent particles, moved to HSE06's gap, without excitons, local fields, phonons or spin–orbit coupling", "program": "dft", "known_error": "We have no test on magnets, and in our tests on 54 other crystals with direct gaps over 1.2 eV, it missed the refractive index measured below the gap by 3% on average."}, "notes": ["The onsets share the error of HSE06's gap. In our tests on 44 magnetic insulators of 3d metals, HSE06 missed the measured gap, mostly an edge of absorption, by 0.7 eV on average, and was usually too wide.", "Coordinates of k are in the reciprocal axes of the conventional cell.", "The remaining notes are on the crystal's structure and ground state.", "r²SCAN can choose the wrong magnetic order, or give one to a crystal that really has none."], "caution": "Some of these results are doubtful; see the notes after them.", "values": {"refractive_index_at_long_wavelengths": 1.48, "electronic_permittivity": 2.18, "refractive_index_at_589_nm": 1.49, "refractive_index_at_589_nm_by_polarisation": {"across c": 1.51, "along c": 1.44}, "birefringence_at_long_wavelengths": 0.072, "birefringence_at_589_nm": 0.08, "abbe_number": 65, "onset_of_direct_absorption_at_1_per_μm_eV": 5.02, "onset_above_band_gap_eV": 0.29, "onset_of_direct_absorption_at_10_per_μm_eV": 5.75, "direct_absorption_at_589_nm_per_μm": 0, "efficiency_of_an_ideal_solar_cell_0.5_μm_thick_by_direct_absorption_percent": 0.0}, "structure": {"cell": {"a": 7.13, "c": 20.55}, "sites": [["Cs", "6c", 0, 0, 0.3955], ["Cu", "9d", 0.5, 0, 0.5], ["Hf", "3a", 0, 0, 0], ["F", "18h", 0.1299, 0.8701, 0.1806], ["F", "18h", 0.1348, 0.8652, 0.9458]], "relaxed_in": "r²SCAN", "starting_structure": "a calculated one from the Materials Cloud three-dimensional crystals database, as copied in the data set Massive Atomic Diversity"}, "ground_state": {"method": "r²SCAN", "program": "dft", "energy_above_hull_meV_per_atom": 1, "magnetic_order": "ferrimagnetic", "kind_of_order_is_decided_in_this_method": false}, "notes_on_the_results": {"notes": ["Every transition is moved up by 3.44 eV, which makes the least direct gap 4.72 eV, as in HSE06. That is also its band gap.", "The transition across r²SCAN's least direct gap, at the zone-boundary point k = (0, 0, 1.5), is forbidden or nearly so: its Kane energy 2|p|²/m is under 0.01 eV. No transition at that point up to 3.0 eV higher has a mean Kane energy of 1 eV.", "Some polarisation reaches 1 per μm at 4.95 eV, and at 7.89 eV all of them do, a spread of 2.94 eV. By axis, it is first reached at 4.98 eV across c and 7.87 eV along c. In between, the strongest absorption falls back to 0.85 per μm, at 7.69 eV.", "Up to 12 eV, the mean ε₂, smoothed, has peaks of 0.98 at 6.3 eV, 0.46 at 8.5 eV, 0.54 at 9.6 eV and 0.58 at 10.2 eV.", "The shift exceeds the gap that it corrects, so the strength of the absorption near the edge is uncertain. Where that absorption is strong, the index is uncertain too, even at long wavelengths. In a magnet one shift for all transitions is crude, and those within an ion's own shell, which colour many such crystals, are missing. Its magnetic order, with its orbitals, has less symmetry than the given structure, and so adds to any difference between polarisations. Domains, or warmth, would average that part out.", "The order of its spins splits polarisations that the given structure makes alike, so the spread of the onsets is unsure, and the birefringence may owe something to that order.", "The remaining notes are on the crystal's structure and ground state.", "The magnetic order is undecided, since the lowest states are too close to rank with confidence.", "The gap depends on the order: in r²SCAN and on the same k-points, another state, with opposed spins and no net moment, has a gap that is 0.17 eV wider.", "A non-collinear magnetic order, of which none was calculated, is likely to be lower.", "In its magnetic order, a distortion shifts atoms by up to 0.02 Å, which is averaged out in the structure that is given.", "Without a U, the gap in r²SCAN of a compound with moments on an open d shell can be several times too narrow."]}, "run_times": {"this_property": ["HSE06 single point with band energies (18 atoms, 3×3×3 k-mesh, bands at 5 k-points, spin-polarised): 81 s on 16 vCPUs (AMD EPYC).", "r²SCAN single point with independent-particle optics, 2 runs (18 atoms, 200 k-points, spin-polarised): 66 s (1 k-point for the optics, 30 empty bands) and 19 min (67 empty bands) on 16 vCPUs (AMD EPYC).", "Together these used 5.8 vCPU-hours."]}}